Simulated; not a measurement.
{"formula": "Rb2CePu2S6", "space_group": "C2/m", "property": "plasma frequency and Fermi velocity", "method": {"name": "r²SCAN+rVV10", "program": "The DFT code and BoltzTraP2 26.3.1", "known_error": "In our tests on 28 metals, its plasma frequencies missed the measured ones by 13% in the median and were mostly too high, most of all in the magnets Fe and FeSn, at 1.7 and 2.6 times the measured."}, "notes": ["BoltzTraP2 interpolated the bands from 504 irreducible k-points. The sums over the Fermi surface are at 300 K, without spin–orbit coupling. The plasma frequency is Drude's, unscreened. All electrons are taken to have one mean free path λ, which isn't calculated. Correlations that make electrons heavier are left out.", "In reality an actinide's 5f bands are much changed by spin–orbit coupling and by correlation, which are left out, so these figures are only a rough guide wherever those bands reach the Fermi level.", "These are the figures of the magnetic order that is given, and can change much with that order.", "Where Ce's 4f states lie at the Fermi level, their correlation can make the real velocity and plasma frequency far lower.", "The remaining notes are on the crystal's structure and ground state.", "r²SCAN leaves the 4f electron of trivalent Ce at the Fermi level, which can make an insulator a metal. A partly filled 4f shell has several states in r²SCAN, and a calculation can end in one that is up to 0.1 eV per atom above the lowest.", "A partly filled 5f shell has several states in r²SCAN, and a calculation can end in one that is up to 0.1 eV per atom above the lowest, with another gap and another ranking of the magnetic orders.", "r²SCAN+rVV10 can give a metal moments that are too large, or that the real one lacks, and can choose the wrong order."], "caution": "Some of these results are doubtful; see the notes after them.", "values": {"plasma_frequency_eV": 0.16, "rms_fermi_velocity_1e5_m_per_s": 0.16, "resistivity_times_mean_free_path_1e-16_ohm_m2": 364, "lowest_plasma_frequency_eV": 0.02, "highest_plasma_frequency_eV": 0.21, "resistivity_times_mean_free_path_along_best_axis_1e-16_ohm_m2": 218, "resistivity_times_mean_free_path_along_worst_axis_1e-16_ohm_m2": null, "spin_polarisation_of_current_percent": 100}, "structure": {"cell": {"a": 7.125, "b": 12.309, "c": 8.028, "beta": 106.83}, "sites": [["Rb", "4g", 0, 0.1668, 0], ["Ce", "2c", 0, 0, 0.5], ["Pu", "4h", 0, 0.3345, 0.5], ["S", "4i", 0.2713, 0, 0.31], ["S", "8j", 0.2295, 0.1701, 0.6881]], "relaxed_in": "r²SCAN+rVV10", "starting_structure": "a calculated one from the Alexandria database"}, "ground_state": {"method": "r²SCAN+rVV10", "program": "dft", "energy_above_hull_meV_per_atom": 19, "magnetic_order": "ferromagnetic", "kind_of_order_is_decided_in_this_method": false}, "notes_on_the_results": {"notes": ["The plasma frequency is 0.21 eV along a, 0.17 along b and 0.02 normal to the ab plane, with a root mean square of 0.16.", "The resistivity times λ is 218 × 10⁻¹⁶ Ω m² along a, 279 along b and 15000 normal to the ab plane, with a harmonic mean of 364. A product of over 999 isn't given as a value, since it is only rough, and the k-mesh's noise can make it far too low.", "The mean plasma frequency is 0.16 eV for the majority spin and 0.00 eV for the minority spin, which add in squares. In these sums the two spins have 1.09 and 0.00 states per eV and atom. With one relaxation time, the current's spin polarisation is 100%, in favour of the majority spin.", "A plasma frequency under 0.2 eV may be mostly the k-mesh's noise.", "The remaining notes are on the crystal's structure and ground state.", "The ground state's moments on plutonium are the spins alone, without the orbital moments that spin–orbit coupling brings. The real moments on plutonium, and their order, may be quite different, or they may vanish.", "The magnetic order is undecided, since no other order was obtained on this structure.", "A distortion to a lower symmetry shifts atoms by up to 0.03 Å, which is averaged out in the structure that is given.", "The ground state's Fermi level lies less than 0.1 eV below a gap of about 0.3 eV, with 1 hole between them for every 11 atoms. r²SCAN puts the filled 5f levels of plutonium too high and the empty ones too low, which can close a gap, and then makes its magnetic order unreliable.", "Spin–orbit coupling takes the ground state's density of states at the Fermi level from 0.92 to 1.29 per eV per atom. So large a change may come from a sharp peak, and is then unreliable."]}, "run_times": {"this_property": ["r²SCAN+rVV10 single point with band energies, 8 runs (11 atoms, 288 k-points, spin-polarised): from 7.0 min (bands at 320 k-points) to 25 min (bands at 504 k-points) on 16 vCPUs (Intel Xeon), summing to 1.7 h.", "BoltzTraP2, band interpolation and Boltzmann transport, 3 runs (11 atoms, 7 bands): from 3 s (72 irreducible k-points) to 5 s (504 irreducible k-points) on 4 vCPUs (AMD EPYC), summing to 11 s.", "Together these used 28 vCPU-hours."]}}